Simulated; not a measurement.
{"formula": "PbBrF", "space_group": "P4/nmm", "property": "the elastic constants, and the bulk, shear and Young's moduli", "method": {"name": "small strains, starting from the crystal as relaxed in PBE+D3", "program": "our DFT code", "run_in": "PBE+D3", "as_run": ["Our DFT code strained the relaxed crystal, in PBE+D3."], "by_quantity": ["bulk modulus: PBE+D3, Hill's mean"], "in_general": "The cell is strained slightly along each independent direction, its atoms are relaxed, and the elastic constants are read from the stresses, in the ground state's own method and magnetic order. The moduli are Hill's means for a dense polycrystal at 0 K. They say how a perfect crystal gives at first, and nothing of when it yields or breaks. Our DFT code, VASP or ABINIT gives the forces and stresses, and our own scripts fit the constants to them. Outside our DFT code they also relax the atoms, and they correct VASP's stress for its cutoff."}, "notes": ["Our DFT code strained the relaxed crystal, in PBE+D3."], "values": {"bulk_modulus_in_GPa": 45, "shear_modulus_in_GPa": 18, "Young's_modulus_in_GPa": 47}, "structure": {"origin_choice": 2, "cell": {"a": 4.189, "c": 7.615}, "sites": [["Pb", "2c", 0.25, 0.25, 0.1948], ["Br", "2c", 0.25, 0.25, 0.6463], ["F", "2a", 0.75, 0.25, 0]], "relaxed_in": "PBE+D3", "starting_structure": "a measured one from the Crystallography Open Database"}, "notes_on_the_results": {"notes": ["Elastic constants in GPa (atoms relaxed under strains of about 1%, x along a and y in the plane of a and b): C₁₁ = 75.2, C₁₂ = 40.5, C₁₃ = 36.6, C₃₃ = 45.5, C₄₄ = 19.7, C₆₆ = 29.2.", "A polycrystal, by Hill's mean: bulk modulus 45.0 GPa, shear modulus 17.9 GPa, Young's modulus 47.3 GPa, Poisson's ratio 0.32."]}, "run_times": {"this_calculation": ["Our DFT code, PBE+D3 relaxation in a fixed cell for the elastic constants, 5 runs (6 atoms, 128 k-points): from 3 s (1 step) to 7 s (5 steps) on 4 vCPUs (AMD EPYC), summing to 29 s."]}}